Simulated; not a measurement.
{"formula": "KLiMnS2", "space_group": "I-4m2", "property": "band gap", "method": {"name": "HSE06, without phonons or spin–orbit coupling", "program": "dft", "known_error": "In our tests on eight chalcogenides of divalent manganese, HSE06 missed the measured gap by 0.3 eV on average, and was about 1 eV too narrow in the one oxide."}, "notes": ["Whether the gap is direct is judged in the zone of the magnetic cell, which is twice as large as the crystal's primitive cell and folds its bands.", "Excitations within a partly filled d shell can absorb light far below this gap.", "The remaining notes are on the crystal's structure and ground state.", "r²SCAN can choose the wrong magnetic order, or give one to a crystal that really has none."], "structure": {"cell": {"a": 4.023, "c": 13.163}, "sites": [["K", "2a", 0, 0, 0], ["Li", "2c", 0, 0.5, 0.25], ["Mn", "2d", 0, 0.5, 0.75], ["S", "4e", 0, 0, 0.3508]], "relaxed_in": "r²SCAN", "starting_structure": "a calculated one from the Materials Project"}, "values": {"band_gap_eV": 3.49, "gap_type": "indirect", "least_direct_gap_eV": 3.9}, "ground_state": {"method": "r²SCAN", "program": "dft", "energy_above_hull_meV_per_atom": 0, "band_gap_eV": 2.44, "magnetic_order": "antiferromagnetic"}, "run_times": {"this_property": ["HSE06 single point with band energies (10 atoms, 36 k-points, bands at 5 k-points, spin-polarised): 17 s on 16 vCPUs (AMD EPYC)."]}}